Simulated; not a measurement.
{"formula": "SrTcBr6", "space_group": "C2/m", "property": "relaxed structure and formation energy", "method": {"name": "r²SCAN+rVV10", "program": "dft", "known_error": "On layered crystals in our tests, it missed measured formation enthalpies by 0.08 eV per atom and volumes by 1.9% on average. Its competing phases and elements may have used any of our builds. Put on one zero, their energies agreed within 0.13 meV per atom in nine of ten, but about one magnetic run in fifty ended in another state."}, "notes": ["The hull is built from a list of measured and predicted phases of these elements, in the same method. Most of those were relaxed by a learned potential and then loosely by DFT, which in a few left the potential's cell as it was.", "In our tests the cohesive energies of 22 transition metals missed by 0.4 eV per atom on average, and a compound carries its elements' errors in proportion.", "The density takes Tc's mass number as 98.", "A label such as Br1 counts that element's sites, in the structure's order.", "The formation energy is relative to fcc Sr (ferromagnetic in r²SCAN+rVV10, unlike the real metal; the moments lower that metal by about 8 meV per Sr atom), hcp Tc and solid Br₂.", "Our list of phases has no other structure of this formula, so none was compared.", "Technetium has no stable isotope, so this crystal is radioactive.", "Its gap is called direct or indirect in the zone of the magnetic cell, which is twice as large as the crystal's primitive cell and folds its bands.", "Without a U, the gap in r²SCAN+rVV10 of a compound with moments on an open d shell can be several times too narrow.", "r²SCAN+rVV10 can choose the wrong magnetic order, or give one to a crystal that really has none."], "structure": {"cell": {"a": 7.127, "b": 11.078, "c": 6.644, "beta": 105.92}, "sites": [["Sr", "2a", 0, 0, 0], ["Tc", "2d", 0, 0.5, 0.5], ["Br", "4i", 0.2455, 0, 0.6934], ["Br", "8j", 0.1837, 0.3356, 0.738]], "relaxed_in": "r²SCAN+rVV10", "before_relaxation": {"source": "a calculated one from the Alexandria database", "space_group": "C2/m", "cell": {"a": 7.079, "b": 12.532, "c": 6.933, "beta": 106.32}, "sites": [["Sr", "2a", 0, 0, 0], ["Tc", "2d", 0, 0.5, 0.5], ["Br", "4i", 0.2586, 0, 0.7066], ["Br", "8j", 0.198, 0.3533, 0.7221]]}}, "values": {"formation_energy_eV_per_atom": -1.2, "energy_above_hull_meV_per_atom": 62, "cohesive_energy_eV_per_atom": 3.39, "band_gap_eV": 1.64, "gap_is_direct": false, "least_direct_gap_eV": 1.68, "density_g_per_cm3": 4.38, "volume_Å3_per_atom": 31.52, "magnetic_order": "antiferromagnetic", "kind_of_order_is_decided_in_this_method": true, "net_moment_μB_per_formula_unit": 0.0, "dimensions_of_bonding": 2, "is_polar": false, "nearest_neighbours_Å": {"Tc–Br": 2.49, "Sr–Br": 3.03}, "neighbours": {"Sr": "6 Br (2 at 3.03 and 4 at 3.05 Å) [SrBr₆ octahedron, angles 73 to 107°]", "Tc": "6 Br (2 at 2.49 and 4 at 2.53 Å) [TcBr₆ octahedron]", "Br1": "1 Tc at 2.49 Å and 1 Sr at 3.03 Å", "Br2": "1 Tc at 2.53 Å and 1 Sr at 3.05 Å"}, "lowest_mixture_of_other_formulas": [{"formula": "TcBr4", "space_group": "Pbca", "share_of_atoms": 0.625, "formation_energy_eV_per_atom": -0.566, "structure_is_from": "the Materials Project"}, {"formula": "SrBr2", "space_group": "P4/n", "share_of_atoms": 0.375, "formation_energy_eV_per_atom": -2.424, "structure_is_from": "the Materials Project"}], "energy_above_that_mixture_meV_per_atom": 62}, "notes_on_the_results": {"notes": ["DFT reaches this structure both by itself and after a learned potential has taken the relaxation's first steps. No distortion of lower symmetry was looked for, except any that an order of spins or orbitals brings, so the crystal may be unstable against one.", "Through its 6 Br, Sr shares edges with 2 Tc, and corners with 2 Tc. Through its 6 Br, Tc shares edges with 2 Sr, and corners with 2 Sr.", "The strongest bonds, judged by their lengths, form layers, and the shortest contact between those is Br–Br at 3.76 Å."]}, "run_times": {"relaxation_and_ground_state": ["The learned potential PET-MAD, first guess at the structure, which DFT may not use (8 atoms): 18 s on 4 vCPUs (Intel Xeon).", "r²SCAN+rVV10 single point, 11 runs: from 6 s (8 atoms, 3×3×3 k-mesh, light settings) to 20 s (16 atoms, 12 k-points, spin-polarised, light settings) on 4 vCPUs (Intel Xeon), summing to 2.3 min.", "r²SCAN+rVV10 single point, 8 runs (spin-polarised, light settings): from 6 s (16 atoms, 18 k-points) to 17 s (16 atoms, 40 k-points) on 16 vCPUs (Intel Xeon), summing to 86 s.", "r²SCAN+rVV10 relaxation, 6 runs (spin-polarised): from 6 s (8 atoms, 3×3×3 k-mesh, 2 steps) to 28 s (16 atoms, 96 k-points, 3 steps) on 16 vCPUs (Intel Xeon), summing to 89 s.", "r²SCAN+rVV10 single point with band energies, 2 runs (16 atoms, 96 k-points, spin-polarised): 45 s (bands at 27 k-points) and 69 s (bands at 68 k-points) on 16 vCPUs (Intel Xeon).", "Together these used 87 vCPU-minutes."]}}